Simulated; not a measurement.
{"formula": "La2AuP2O", "space_group": "C2/m", "property": "surface energy and work function", "of": {"face": "(0 0 1)", "terminations": ["O, with La at 0.21 Å beneath it as cut", "P, with Au at 0.23 Å beneath it as cut"]}, "method": {"name": "r²SCAN on a slab", "program": "dft", "known_error": "In our r²SCAN tests, work functions were 0.2 eV too low on average and up to 0.7 (37 faces of 16 crystals), and five elements' mean surface energies within 21% of measurement; compounds' are untested."}, "notes": ["The surface stress is rough: in our test on one face of a metal, it went from 0.8 to 1.9 N/m with the mesh and the thickness.", "The cut breaks 12.1 La–P (3.05 to 3.32 Å), 6.0 La–Au (3.37 Å) and 3.0 La–O (2.42 Å) bonds per nm², for the two new faces together.", "The slab's two sides differ, so its energy and stress are their means, and any pair of numbers is in the order of the terminations.", "The slab is bare and stoichiometric. A learned potential (PET-OMat) chose its cut and starting positions, from which r²SCAN relaxed it, with its middle held. A reconstruction may have been missed, and no other thickness was tried.", "The values leave out spin–orbit coupling."], "caution": "The crystal's structure or ground state is in some doubt; see the notes after the results.", "values": {"mean_surface_energy_J_per_m2": 1.0, "work_function_eV": [2.65, 4.74], "mean_tensile_surface_stress_averaged_over_directions_N_per_m": 0.7, "outer_atoms_move_out_from_slab_middle_A": [{"O": -0.2}, {"P": -0.19}]}, "structure": {"cell": {"a": 15.456, "b": 4.281, "c": 10.099, "beta": 130.46}, "sites": [["La", "4i", 0.1323, 0, 0.4522], ["La", "4i", 0.174, 0, 0.1147], ["Au", "4i", 0.413, 0, 0.2023], ["P", "4i", 0.1456, 0, 0.7674], ["P", "4i", 0.4537, 0, 0.8585], ["O", "4i", 0.2767, 0, 0.4243]], "relaxed_in": "r²SCAN", "starting_structure": "a calculated one from the Materials Project", "slab": {"atoms": 24, "thickness_A": 15.4, "surface_cell": {"a": 4.28, "b": 8.02, "gamma": 105.5}}}, "ground_state": {"method": "r²SCAN", "program": "dft", "energy_above_hull_meV_per_atom": 0, "magnetic_order": "none"}, "notes_on_the_results": {"notes": ["The remaining notes are on the crystal's structure and ground state.", "The ground state's bands, in r²SCAN, touch or overlap only slightly, and that functional can close a real gap."]}, "run_times": {"this_property": ["The learned potential PET-OMat, first guess at the structure, which DFT may not use (12 atoms): 7 s on 4 vCPUs (Intel Xeon).", "The learned potential PET-OMat, screening and relaxations of candidate slabs, 3 runs (at most 112 atoms): from 45 s (1 face) to 3.3 min (14 faces) on 16 vCPUs, summing to 5.1 min.", "r²SCAN relaxation in a fixed cell, 3 runs (cell with vacuum): from 1.7 min (48 atoms, 18 k-points, 7 steps) to 2.7 min (60 atoms, 16 k-points, 6 steps) on 16 vCPUs (AMD EPYC), summing to 6.5 min.", "r²SCAN single point, 6 runs: from 41 s (12 atoms, 780 k-points) to 1.7 min (60 atoms, 30 k-points, cell with vacuum) on 16 vCPUs (AMD EPYC), summing to 7.5 min.", "r²SCAN single point with band energies (60 atoms, 30 k-points, bands at 14 k-points, cell with vacuum): 2.8 min on 16 vCPUs (AMD EPYC).", "Together these used 5.8 vCPU-hours.", "These runs were for 3 cuts of its faces together."]}}